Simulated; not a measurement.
{"formula": "C21H14O2S", "space_group": "P2_1", "property": "effective masses", "method": {"name": "r²SCAN+rVV10 without spin–orbit coupling or phonons, as the bare bands' conductivity masses, averaged over each edge's carriers at 300 K", "program": "The DFT code and BoltzTraP2 26.3.1"}, "notes": ["A carrier's mass is the harmonic mean over directions.", "The distance to the next band is the least at one k-point, among the states within 0.1 eV of the edge.", "A density-of-states mass gives the effective density of states at 300 K, and can lie under the conductivity mass where a band isn't parabolic.", "Values are capped at 50 mₑ. A heavier mass is only rough, and the interpolation's noise can make it far too light.", "Coordinates of k are in the reciprocal axes of the conventional cell."], "caution": "The crystal's structure or ground state is in some doubt; see the notes after the results.", "structure": {"cell": {"a": 7.921, "b": 5.795, "c": 16.715, "beta": 97.81}, "sites": [["C", "2a", 0.0209, 0, 0.13], ["C", "2a", 0.0288, 0.7861, 0.1786], ["C", "2a", 0.1102, 0.2689, 0.5996], ["C", "2a", 0.1076, 0.225, 0.7841], ["C", "2a", 0.1425, 0.3196, 0.5232], ["C", "2a", 0.1442, 0.6192, 0.8897], ["C", "2a", 0.1566, 0.8089, 0.9412], ["C", "2a", 0.1642, 0.0552, 0.6352], ["C", "2a", 0.1904, 0.652, 0.186], ["C", "2a", 0.2263, 0.1599, 0.4781], ["C", "2a", 0.2492, 0.8969, 0.5939], ["C", "2a", 0.2577, 0.2071, 0.3986], ["C", "2a", 0.2728, 0.3528, 0.797], ["C", "2a", 0.2802, 0.9443, 0.5143], ["C", "2a", 0.2859, 0.5501, 0.8538], ["C", "2a", 0.3087, 0.9304, 0.9566], ["C", "2a", 0.339, 0.048, 0.3561], ["C", "2a", 0.3643, 0.7849, 0.4693], ["C", "2a", 0.3933, 0.8355, 0.3919], ["C", "2a", 0.4377, 0.6734, 0.8688], ["C", "2a", 0.4489, 0.8632, 0.9201], ["H", "2a", 0.0396, 0.3894, 0.6322], ["H", "2a", 0.0458, 0.8607, 0.9682], ["H", "2a", 0.1007, 0.4829, 0.4956], ["H", "2a", 0.1754, 0.5003, 0.1465], ["H", "2a", 0.2231, 0.5865, 0.2475], ["H", "2a", 0.2168, 0.3718, 0.3719], ["H", "2a", 0.2944, 0.7567, 0.1697], ["H", "2a", 0.2918, 0.7337, 0.6216], ["H", "2a", 0.317, 0.0766, 0.9971], ["H", "2a", 0.3637, 0.0853, 0.2952], ["H", "2a", 0.4065, 0.6223, 0.4971], ["H", "2a", 0.4329, 0.4595, 0.0681], ["H", "2a", 0.4608, 0.7141, 0.3584], ["H", "2a", 0.4536, 0.1191, 0.1593], ["O", "2a", 0.1508, 0.0811, 0.1083], ["O", "2a", 0.3941, 0.2934, 0.764], ["S", "2a", 0.0994, 0.9704, 0.7276]], "relaxed_in": "r²SCAN+rVV10", "starting_structure": "a measured one from the Crystallography Open Database"}, "values": {"electron_mass_mₑ": 18, "electron_masses_by_direction_mₑ": {"along b": 6.6, "at 2° from a": "over 50", "at 2° from the normal to the ab plane": "over 50"}, "electron_density_of_states_mass_mₑ": 13, "effective_density_of_conduction_states_at_300_K_per_cm3": 1.1e+21, "conduction_bottom_at": "zone-boundary point k = (0, 0.5, 0)", "distance_to_the_next_conduction_band_eV": 0.0, "hole_mass_mₑ": 10, "hole_masses_by_direction_mₑ": {"along a": 4.5, "along b": 14, "normal to the ab plane": "over 50"}, "hole_density_of_states_mass_mₑ": 6.6, "effective_density_of_valence_states_at_300_K_per_cm3": 4.2e+20, "valence_top_at": "zone-boundary point k = (0.5, 0, −0.5)", "distance_to_the_next_valence_band_eV": 0.0}, "ground_state": {"method": "r²SCAN+rVV10", "program": "dft", "energy_above_hull_meV_per_atom": 199, "magnetic_order": "none"}, "notes_on_the_results": {"notes": ["Electrons, whose edge lies at the zone-boundary point k = (0, 0.5, 0): 6.64 mₑ along b, 59 at 2° from a and 440 at 2° from the normal to the ab plane, with a harmonic mean of 17.7. Their density-of-states mass, with all bands and valleys, is 12.8 mₑ. Two bands meet at the edge, to within 5 meV.", "Holes, whose edge lies at the zone-boundary point k = (0.5, 0, −0.5): 4.53 mₑ along a, 13.6 along b and 590 normal to the ab plane, with a harmonic mean of 10.1. Their density-of-states mass, with all bands and valleys, is 6.59 mₑ. At the edge's own wavevector, the next band lies 0.21 eV lower. Among the states within 0.1 eV of the edge, that vertical distance falls to zero.", "The remaining notes are on the crystal's structure and ground state.", "In our tests on crystals of molecules, so narrow a gap in r²SCAN+rVV10 was typically 25 to 40% narrower than HSE06's, which may itself be too narrow."], "on_the_method": {"known_error": "We have no test on crystals of molecules or on bands as narrow as its electrons' and holes', whose masses depend strongly on the functional, and whose real carriers often hop as small polarons."}}, "run_times": {"this_property": ["r²SCAN+rVV10 single point with band energies, 5 runs (76 atoms, 12 k-points): from 25 s (bands at 5 k-points) to 4.8 min (bands at 320 k-points) on 16 vCPUs, summing to 12 min.", "BoltzTraP2, band interpolation and Boltzmann transport (76 atoms, 4 bands, 160 irreducible k-points): 2 s on 4 vCPUs (Intel Xeon).", "Together these used 3.2 vCPU-hours."]}}